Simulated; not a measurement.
{"property": "energy of a planar fault", "host": "SiC", "host_structure": "zinc-blende", "fault": "antiphase boundary on (1 1 0)", "condition": "+2% of biaxial strain", "series": ["The antiphase boundary on (1 1 0) in zinc-blende SiC, by biaxial strain"], "definition": "The energy is the excess over the perfect crystal, for each unit of the fault's area. The two elements change places across the boundary, so that as built like atoms bond, as many of each. As it relaxed, its two sides moved 0.4 Å sideways from the ideal structure's. The strain lies in the fault's plane, and the crystal is free along the normal.", "method": "r²SCAN, with plane waves and PAW, in a periodic cell of 76 atoms with no vacuum, and two boundaries in its 58 Å. Its structure was searched for in the unstrained neutral crystal. The learned potential PET-MAD relaxed 4 shaken starts, and 4 in cells doubled in the plane. r²SCAN relaxed the ideal structure, the potential's lowest and a shake of the best, with the atoms and the cell's third vector free. No atom was added or removed. The best was then shaken and relaxed again with the biaxial strain, so a quite different form that this favours would be missed. The plane waves faded out smoothly about a cutoff of 390 eV, with Gaussian smearing of 0.01 eV, and energies are taken to zero width. It was relaxed on 9×6×1 k-points, and its energy is on 15×10×1. The DFT code's search for lower electronic states ran on each final structure, and included magnetic ones. HSE06, PBEsol and LDA repeated it as single points on r²SCAN's structures, at 390, 390 and 390 eV. The structures were scaled by 1.000 for PBEsol and 0.994 for LDA, which brings the pure host to that functional's own volume. HSE06 took the coarser mesh, and its energies add r²SCAN's change from that to the finer one. TASK gave band edges alone. There is no spin–orbit coupling, and no vibration or temperature. Neighbours are listed out to 2.30 Å, or to 1.22 times the nearest one's distance if that is more.", "known_errors": "Boundaries of this sort haven't been checked against measurements. Cells half as long again moved 14 faults' energies by 1.2 mJ/m² (0.5%) on average, and at most by 9 (2.5%). A search with about three times the starts changed none of 19 boundaries drawn at random. The effect of strain or of carriers hasn't been checked against measurements.", "fault_energy_mJ_per_m2": {"r2SCAN": 2090, "HSE06": 2013, "PBEsol": 1854, "LDA": 1914}, "agreement": "The methods agree on the sign. They span 236, or 12% of their mean size.", "band_edges": {"about": "These are one-electron levels of the repeated cell, with no exciton. Each shift is from the perfect crystal's edge, aligned by the atoms' potentials midway between faults, and a narrowing over the gap means that the bands overlap. r²SCAN looked for the edges at the crystal's valleys and along lines of the plane's zone, and the other functionals took its best k-points, which are in the cell's first two reciprocal vectors. A share is a level's within 4 Å of a fault's middle, where 32% of the atoms lie. A level that the fault binds weakly or repels depends on the faults' spacing. A shift away from the gap comes from the repetition, and a lone fault has none. Against 12 measured falls of an exciton's energy at stacking faults, HSE06's narrowing had a median error of 23% (0.03 eV). It was within 15% for six of seven faults in 4H-SiC and 78% too large for the (4,1) fault, and 31 to 52% too small in GaN, ZnO and GaAs. Other boundaries' levels weren't checked. Cells half as long again moved five narrowings by 0.02 eV (14%) on average, and more than doubled 3C-SiC's, which is polar.", "HSE06": {"perfect_gap_eV": 2.073, "narrowing_eV": 0.762, "last_filled_level": {"shift_eV": 0.788, "share_near_a_fault": 0.9, "k_in_the_plane": [0.0, 0.0]}, "first_empty_level": {"shift_eV": 0.026, "share_near_a_fault": 0.29, "k_in_the_plane": [0.5, 0.0]}}, "r2SCAN": {"perfect_gap_eV": 1.564, "narrowing_eV": 0.753, "last_filled_level": {"shift_eV": 0.774, "share_near_a_fault": 0.9, "k_in_the_plane": [0.0, 0.0]}, "first_empty_level": {"shift_eV": 0.021, "share_near_a_fault": 0.31, "k_in_the_plane": [0.5, 0.0]}}, "TASK": {"perfect_gap_eV": 1.831, "narrowing_eV": 0.877, "last_filled_level": {"shift_eV": 0.902, "share_near_a_fault": 0.9, "k_in_the_plane": [0.0, 0.0]}, "first_empty_level": {"shift_eV": 0.025, "share_near_a_fault": 0.3, "k_in_the_plane": [0.5, 0.0]}}, "agreement_on_the_narrowing": "The methods agree on the sign. They span 0.124, or 16% of their mean size."}, "at_the_fault_r2SCAN": {"energy_for_each_cell_of_the_plane_meV": 1821.0, "area_of_that_cell_ang2": 13.96, "on_the_coarser_mesh_mJ_per_m2": 2090, "expansion_along_the_normal_ang": 0.082, "nearest_inequivalent_atoms": [{"element": "C", "height_ang": -5.42, "neighbours_ang": "2 Si at 1.893, 2 Si at 1.919"}, {"element": "Si", "height_ang": -5.4, "neighbours_ang": "1 C at 1.901, 1 C at 1.910, 2 C at 1.919"}, {"element": "Si", "height_ang": -3.89, "neighbours_ang": "1 C at 1.877, 1 C at 1.893, 2 C at 1.919"}, {"element": "C", "height_ang": -3.85, "neighbours_ang": "2 Si at 1.910, 2 Si at 1.919"}, {"element": "C", "height_ang": -2.38, "neighbours_ang": "1 Si at 1.877, 1 Si at 1.883, 2 Si at 1.916"}, {"element": "Si", "height_ang": -2.31, "neighbours_ang": "1 C at 1.911, 2 C at 1.916, 1 C at 1.933"}, {"element": "Si", "height_ang": -0.87, "neighbours_ang": "1 C at 1.883, 2 C at 1.926"}, {"element": "C", "height_ang": -0.74, "neighbours_ang": "1 C at 1.643, 2 Si at 1.926, 1 Si at 1.933"}]}, "perfect_crystal_r2SCAN": {"space_group": "F-43m (216)", "unstrained_cell_to_which_the_indices_refer": {"a_ang": 4.356, "b_ang": 4.356, "c_ang": 4.356, "alpha": 90.0, "beta": 90.0, "gamma": 90.0}, "bulk_modulus_at_fixed_shape_and_sites_GPa": 227, "unstrained_gap_eV": 1.72, "stress_xx_yy_zz_GPa_tension_positive": [12.2, 9.7, 0.0], "atoms": [{"element": "Si", "neighbours_ang": "2 C at 1.898, 2 C at 1.920", "bader_charge_e": 2.85}, {"element": "C", "neighbours_ang": "2 Si at 1.898, 2 Si at 1.920", "bader_charge_e": -2.85}]}, "structure_r2SCAN": {"space_group": "Pmma (51)", "cell_ang": [[3.142, 0.0, 0.0], [0.0, 4.444, 0.0], [0.0, 0.0, 58.409]], "atoms_ang": ["Si 1.571 2.426 0.685", "C 0.000 3.529 0.686", "Si 0.000 0.204 2.219", "C 1.571 1.307 2.217", "Si 1.571 2.426 3.750", "C 0.000 3.529 3.752", "Si 0.000 0.204 5.286", "C 1.571 1.307 5.281", "Si 1.571 2.425 6.812", "C 0.000 3.528 6.822", "Si 0.000 0.206 8.357", "C 1.571 1.307 8.340", "Si 1.571 2.426 9.866", "C 0.000 3.527 9.902", "Si 0.000 0.212 11.444", "C 1.571 1.306 11.372", "Si 1.571 2.424 12.887", "C 0.000 3.530 13.016", "C 0.000 -0.194 14.493", "Si 1.571 0.911 14.622", "C 1.571 2.029 16.137", "Si 0.000 3.123 16.065", "C 0.000 -0.191 17.607", "Si 1.571 0.909 17.643", "C 1.571 2.028 19.170", "Si 0.000 3.130 19.152", "C 0.000 -0.193 20.688", "Si 1.571 0.910 20.697", "C 1.571 2.028 22.228", "Si 0.000 3.131 22.224", "C 0.000 -0.193 23.757", "Si 1.571 0.910 23.760", "C 1.571 2.028 25.292", "Si 0.000 3.131 25.291", "C 0.000 -0.194 26.824", "Si 1.571 0.910 26.824", "C 1.571 2.028 28.357", "Si 0.000 3.131 28.357", "C 0.000 -0.194 29.890", "Si 1.571 0.910 29.889", "C 1.571 2.028 31.422", "Si 0.000 3.131 31.423", "C 0.000 -0.193 32.957", "Si 1.571 0.910 32.954", "C 1.571 2.028 34.485", "Si 0.000 3.131 34.490", "C 0.000 -0.193 36.026", "Si 1.571 0.910 36.017", "C 1.571 2.028 37.544", "Si 0.000 3.130 37.562", "C 0.000 -0.191 39.107", "Si 1.571 0.909 39.071", "C 1.571 2.029 40.577", "Si 0.000 3.123 40.649", "C 0.000 -0.194 42.221", "Si 1.571 0.911 42.092", "Si 1.571 2.424 43.827", "C 0.000 3.530 43.698", "Si 0.000 0.212 45.270", "C 1.571 1.306 45.341", "Si 1.571 2.426 46.848", "C 0.000 3.527 46.811", "Si 0.000 0.206 48.357", "C 1.571 1.307 48.374", "Si 1.571 2.425 49.901", "C 0.000 3.528 49.892", "Si 0.000 0.204 51.428", "C 1.571 1.307 51.433", "Si 1.571 2.426 52.964", "C 0.000 3.529 52.962", "Si 0.000 0.204 54.495", "C 1.571 1.307 54.496", "Si 1.571 2.426 56.029", "C 0.000 3.529 56.028", "Si 0.000 0.204 57.561", "C 1.571 1.307 57.561"]}, "run_times": ["r²SCAN relaxation of the perfect crystal, in the DFT code (2 atoms): 8 s on 8 vCPUs (AMD EPYC).", "a search of a boundary's structures on the learned potential PET-MAD (76 atoms): 56 s on 16 vCPUs (AMD EPYC).", "r²SCAN relaxation of a fault, with single points of it and of the perfect crystal, in the DFT code (76 atoms): 662 s on 16 vCPUs (AMD EPYC).", "r²SCAN relaxation of a fault under its strain or carriers, with single points of it and of the perfect crystal, in the DFT code (76 atoms): 511 s on 16 vCPUs (Intel Xeon).", "HSE06 single points on r²SCAN's structures, in the DFT code (76 atoms): 693 s on 32 vCPUs (Intel Xeon).", "PBEsol search for the perfect crystal's volume, in the DFT code (2 atoms): 3 s on 8 vCPUs (AMD EPYC).", "PBEsol single points on r²SCAN's structures, in the DFT code, 2 runs (76 atoms): 37 to 58 s each on 16 vCPUs (AMD EPYC, Intel Xeon).", "LDA search for the perfect crystal's volume, in the DFT code (2 atoms): 4 s on 8 vCPUs (AMD EPYC).", "LDA single points on r²SCAN's structures, in the DFT code, 2 runs (76 atoms): 88 to 240 s each on 16 vCPUs (Intel Xeon).", "TASK single points on r²SCAN's structures, in the DFT code, 2 runs (76 atoms): 96 to 149 s each on 16 vCPUs (AMD EPYC, Intel Xeon)."]}